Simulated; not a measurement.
{"property": "migration barrier of a dopant or an impurity", "host": "Si", "host_structure": "diamond-cubic", "guest": "Be", "defect": "interstitial Be", "charge": 2, "unpaired_electrons": 0, "choice_of_charge": "Only this charge was tried. It needn't be the stable one at a given Fermi level.", "definition": "The highest point of the lowest path that was found on which the guest can travel without end in at least one direction, counted from the defect's lowest form (a form is a relaxed local minimum), at a fixed charge and spin. As for diffusion in equilibrium, the path needn't pass through that form, though a guest that starts there has to get out of it first. The guest may take a host atom's site while that atom stays beside it (within 3.3 Å for the lowest form, unless the path has a lower one, and about 4.7 Å on the way, or 0.3 Å more in the larger cell). It leaves out the energy to form the defect, and any trapping at others.", "method": "Plane-wave PAW DFT in our DFT code, on the host's r²SCAN lattice, with the supercell fixed and all atoms free. Forms were relaxed from many starts and joined by climbing-image elastic bands, in r²SCAN at 420 eV, in 64 sites with 2×2×2 k-points. The search then went on from its low forms and hops in 216 sites with one mean-value k-point. In all it took 38 relaxations and 14 bands in r²SCAN. r²SCAN's barrier is from single points on the deciding structures, at 520 eV with 2×2×2 k-points. HSE06's adds to each of those the change from r²SCAN to HSE06 in the 64-site cell, where both relaxed the forms and the bands. HSE06 had no search of its own. The barrier has no spin polarisation. Single points at 420 eV, with the searches' k-points, then tested the lowest form and the highest saddle against r²SCAN's triplet and, if that lay under 2.5 eV above, against a start with opposite spins. Warnings about magnetism can come from those. A charged cell has a uniform background, and no correction, which would nearly cancel in a barrier. There is no zero-point, thermal, spin–orbit or added dispersion term.", "known_errors": "Against measured barriers of interstitials, r²SCAN missed 13 in covalent semiconductors, mostly silicon, by 0.11 eV on average (at worst 0.75 too low); 5 of H, Li and He in TiO₂, SnO₂ and In₂O₃ by 0.42 eV on average (at worst 1.15 too low); and 10 loosely measured ones, most in nitrides, by 0.43 eV on average (at worst 1.15 too low). HSE06 did about as well. None was of a halogen or in HfO₂, ZrO₂ or Al₂O₃, and a measured barrier can include trapping or be along a harder direction. The search can miss a lower form or path. A second one, with other random starts and twice the effort, moved 3 of 97 barriers by over 0.1 eV. VASP, on the same structures, came within 0.02 eV of 18 r²SCAN barriers of closed-shell defects in hosts with a gap, on average, and 0.11 at worst.", "doubts": ["Some of these results are doubtful; see the notes after them."], "migration_barrier_eV": {"r2SCAN": 0.04, "HSE06": 0.05}, "r2SCAN_barrier_is_for_travel": "in all three dimensions", "directions": {"about": "These are r²SCAN's as relaxed, and those by extent count from form A. Directions and planes are in the conventional cell, and stand for their equivalents, which together may span more dimensions than one path does. All but the lowest had a lighter search, and so are upper bounds.", "r2SCAN_barriers_by_extent_of_travel_eV": {"in all three dimensions": 0.04}}, "path": {"about": "Structures and energies here are r²SCAN's as relaxed, before the final single points, and energies count from form A. A letter stands for all of a form's copies by symmetry, and a hop may be taken either way. Up to five of the lowest forms are listed, with those on the path. Other atoms than those named may lie well off their sites.", "forms": {"A": {"r2SCAN_energy_eV": 0.0, "is": "Be between the sites. Nearest to the guest are 4 Si at 2.40 to 2.41 Å and 6 Si at 2.74 Å."}, "B": {"r2SCAN_energy_eV": 0.04, "is": "Be between the sites. Nearest to the guest are 6 Si at 2.32 Å."}}, "hops": [{"hop": 1, "between": ["A", "A"], "largest_moves": "Be by 2.4 Å", "r2SCAN_energies_along_it_eV": [0.0, 0.04, 0.04, 0.04, 0.03, 0.0], "is_the_highest": true}], "a_sequence_of_hops_that_repeats": [1], "at_the_highest_saddle": "Nearest to the guest are 6 Si at 2.30 to 2.43 Å."}, "r2SCAN_as_relaxed_by_sites_in_the_supercell_eV": {"64": 0.04, "216": 0.04}, "structures": {"about": "The cells are the host's r²SCAN ones. The atoms are those within 4.5 Å of the guest, in Å from it, as r²SCAN relaxed them. The saddle needn't lie beside the lowest form.", "space_group": "Fd-3m (227)", "conventional_cell_ang": [[5.444, 0.0, 0.0], [0.0, 5.444, 0.0], [0.0, 0.0, 5.444]], "supercell_ang": [[0.0, -16.332, 0.0], [-16.332, 0.0, 0.0], [0.0, 0.0, -16.332]], "lowest_form": ["Be 0.00 0.00 0.00", "Si -1.39 -1.38 1.39", "Si 1.39 -1.38 -1.39", "Si 1.39 1.39 1.39", "Si -1.39 1.39 -1.39", "Si 0.00 -2.74 0.00", "Si -2.74 0.00 0.00", "Si 0.00 0.00 2.74", "Si 0.00 0.00 -2.74", "Si 2.74 0.00 0.00", "Si 0.00 2.74 0.00"], "highest_saddle": ["Be 0.00 0.00 0.00", "Si 0.99 0.99 1.82", "Si 0.99 -1.82 -0.99", "Si -1.83 0.99 -0.99", "Si -0.39 -0.39 -2.37", "Si -0.39 2.37 0.39", "Si 2.37 -0.39 0.39", "Si -1.76 -1.76 1.76", "Si -0.40 -3.14 0.41", "Si -3.14 -0.40 0.40", "Si -0.40 -0.41 3.14", "Si 3.70 0.99 -0.99", "Si 0.98 0.99 -3.70", "Si 0.98 3.70 -0.99", "Si 2.34 2.34 -2.34", "Si -1.78 -1.78 -3.69", "Si -1.78 3.69 1.78", "Si 3.69 -1.78 1.78"]}, "notes_on_the_results": {"doubts": ["The lowest form's or the saddle's largest moves, in the smaller cell and then in HSE06, add up to over 0.8 Å, so HSE06's value is less sure."]}, "warnings_in_any_run_including_those_set_aside": {"cutoff_below_recommended": "The cutoff of 420 eV is below the recommended 500 eV.", "barrier_in_doubt": "The path is highest at an end point, so it has no barrier, to the accuracy of force_tolerance.", "neb_end_point": "The last end point is roughly 0.002 eV above its minimum, with a residual force of 0.0302 eV/Å, so the barrier from this end point is underestimated.", "lost_moment": "An atom or the cell lost its initial magnetic moment."}, "run_times": ["a first look at one charge, with several r²SCAN relaxations side by side, in our DFT code (65 atoms): 140 s on 16 vCPUs (AMD EPYC).", "a stretch of the search, which is many r²SCAN relaxations and elastic bands, in our DFT code, 2 runs (65 to 217 atoms): 1,018 to 1,574 s each on 16 vCPUs (AMD EPYC).", "r²SCAN single point, in our DFT code, 2 runs (65 atoms): 22 to 34 s each on 16 vCPUs (AMD EPYC).", "r²SCAN single point, at the higher cutoff and on the finer mesh, in our DFT code, 3 runs (217 atoms): 132 to 186 s each on 16 vCPUs (AMD EPYC).", "relaxations in r²SCAN and then in HSE06, in our DFT code, 2 runs (65 atoms): 91 to 107 s each on 16 vCPUs (AMD EPYC).", "elastic bands in r²SCAN and then in HSE06, with their ends' relaxations, in our DFT code (65 atoms): 429 s on 16 vCPUs (AMD EPYC).", "HSE06 single point, in our DFT code (65 atoms): 73 s on 16 vCPUs (AMD EPYC).", "r²SCAN single points that test a closed shell against spin-polarised states, in our DFT code (217 atoms): 281 s on 16 vCPUs (AMD EPYC).", "r²SCAN and HSE06 single points that test a closed shell against spin-polarised states, in our DFT code, 2 runs (65 atoms): 360 to 547 s each on 16 vCPUs (AMD EPYC)."]}